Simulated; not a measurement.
{"formula": "HfSe2", "space_group": "P-3m1", "property": "vacancy", "of": {"defect": "Se vacancy", "charge": 0}, "method": {"name": "r²SCAN+rVV10 supercell, relaxed in a fixed cell", "program": "dft", "known_error": "In 25 pure metals the vacancy's energy was 0.3 eV from the measured one on average and up to 1.1 eV off, and five vacancies other than O's in compounds with a gap were 0.2 to 1.1 eV too low; no alloy or metallic compound was checked, and of magnetic compounds only two oxides, whose O vacancies were 0.3 and 0.9 eV too high."}, "notes": ["It is in a supercell of 72 atoms that repeats every 12.4 Å.", "In the compound the chemical potential of Se is at most its element's, and wherever it is lower, the vacancy costs less by as much.", "This functional tends to spread electrons that may really be localised, with a distortion and a deep level, and no starting structure was made to localise one.", "Only the neutral defect was calculated, though in a crystal with a gap a charged one may cost less.", "The values leave out spin–orbit coupling.", "The remaining notes are on the crystal's structure and ground state.", "With spin–orbit coupling a gap in r²SCAN+rVV10 is usually too narrow, so it needn't be nearer the real one than the gap without."], "caution": "Some of these results are doubtful; see the notes after them.", "values": {"formation_energy_with_its_atom_put_in_its_element_eV": 3.69, "the_same_with_no_atom_moved_eV": 4.33, "element_as": "trigonal Se (space group P3_121)", "change_of_net_moment_muB": 0.0}, "structure": {"cell": {"a": 3.752, "c": 6.207}, "sites": [["Hf", "1a", 0, 0, 0], ["Se", "2d", "1/3", "2/3", 0.2511]], "relaxed_in": "r²SCAN+rVV10", "starting_structure": "a calculated one from the Materials Project"}, "ground_state": {"method": "r²SCAN+rVV10", "program": "dft", "energy_above_hull_meV_per_atom": 0, "magnetic_order": "none"}, "notes_on_the_results": {"notes": ["Relaxing moves the nearest atoms: 3 Hf by 0.36 Å outwards on average.", "The crystal's gap in r²SCAN+rVV10 is 0.79 eV, and the vacancy leaves 2.0 electrons in the conduction band or near it. Electrons or holes crowd the band of so small a cell, and an estimate of that, 0.17 eV, has been taken off the energy. Even so, the vacancy's energy can lie 0.5 eV from a lone one's.", "A learned potential (PET-OMat) gave DFT its first guess, and found no other low minimum by pushing the atoms around this vacancy. From the undistorted crystal, DFT reached the same energy.", "The remaining notes are on the crystal's structure and ground state.", "At its size, the gap in r²SCAN+rVV10 is typically 20 to 40% too narrow, by our tests, and can be under half the real one."]}, "run_times": {"this_property": ["The learned potential PET-OMat, relaxations of a supercell with a vacancy (71 atoms, 1 defect position): 30 s on 16 vCPUs (AMD EPYC).", "r²SCAN+rVV10 relaxation in a fixed cell, 3 runs (2×2×2 k-mesh): from 8.0 min (72 atoms, 5 steps) to 15 min (71 atoms, 11 steps) on 16 vCPUs (AMD EPYC), summing to 32 min.", "r²SCAN+rVV10 single point, 6 runs (71 atoms): from 77 s (2×2×2 k-mesh) to 7.3 min (3×3×3 k-mesh) on 16 vCPUs, summing to 24 min.", "r²SCAN+rVV10 single point, 2 runs (3 atoms): 2 s (192 k-points) and 3 s (648 k-points) on 4 vCPUs (AMD EPYC).", "Together these used 15 vCPU-hours.", "Its runs, timed or not, include those on the perfect crystal, but not any shared ones behind its element's energy."]}}